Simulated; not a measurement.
{"formula": "LaScCu10", "space_group": "Pmmm", "property": "optical response and colour of a metal", "method": {"name": "r²SCAN", "program": "dft", "known_error": "In our tests on 21 metals, its reflectance near 633 nm missed the measured one by 4 percentage points in the median, but by 19 to 28 in copper, TiN and AuAl₂, and in an earlier test by 38 in VN."}, "notes": ["The spectrum is that of independent particles, without local fields or spin–orbit coupling. The free electrons' damping isn't calculated, but taken as 0.1 eV. The transitions between bands are smeared by 0.1 eV, and their lifetimes, which would smooth peaks and dips, are left out.", "A reflectance is a flat surface's at normal incidence, and the colour is that of its mirror reflection in daylight. They and ε are means over polarisations. The film is free-standing and has that mean ε, and the sunlight is AM1.5G. The sphere is far smaller than the wavelength, and a value for a range is a mean over photon energy.", "r²SCAN puts the filled d bands of Cu too high, so any transitions from them begin too low, in a true metal by some tenths of an eV. r²SCAN misplaces the f levels of La, so the transitions from or to them are unreliable.", "The lowest plasmon is taken as the first energy at which ε₁ rises through zero with an ε₂ under 2, or under 5 if that zero is sharp. The strongest peak of energy loss can lie far higher. Over 8 eV ε₁ often grazes zero, so the plasmon can be many eV wide, and another zero could have counted. Its energy hasn't been tested against measurement."], "values": {"unscreened_plasma_energy_of_free_electrons_eV": 4.75, "least_unscreened_plasma_energy_over_polarisations_eV": 3.66, "polarisation_of_plasmon_and_onset": "along a", "lowest_plasmon_eV": 8.44, "interband_onset_eV": null, "reflectance_percent": {"450 nm": 48, "550 nm": 52, "633 nm": 57, "650 nm": 59}, "permittivity_at_633_nm": {"ε1": -4.8, "ε2": 10}, "interband_ε2": {"0.5 eV": 107, "0.75 eV": 62, "1 eV": 32, "1.25 eV": 19, "1.5 eV": 12, "2 eV": 10, "3 eV": 12, "5 eV": 6.3}, "plasmonic_quality_−ε1/ε2_at_633_nm": 0.46, "colour_CIELAB": {"L*": 77, "a*": 3, "b*": 4, "C*": 5}, "sunlight_absorbed_by_an_opaque_piece_percent": 32, "daylight_through_a_10_nm_film_percent": 36, "width_of_hyperbolic_range_eV": 0.0, "absorption_of_a_small_sphere_in_water_um2_per_um3": {"400 to 700 nm": 23, "700 to 1350 nm": 4.3}, "mean_interband_ε2_from_800_to_2500_nm": 40}, "structure": {"cell": {"a": 4.062, "b": 4.975, "c": 8.66}, "sites": [["La", "1a", 0, 0, 0], ["Sc", "1g", 0, 0.5, 0.5], ["Cu", "1d", 0.5, 0, 0.5], ["Cu", "1f", 0.5, 0.5, 0], ["Cu", "2q", 0, 0, 0.3444], ["Cu", "2r", 0, 0.5, 0.1825], ["Cu", "4v", 0.5, 0.2551, 0.2604]], "relaxed_in": "r²SCAN", "starting_structure": "a calculated one from the Alexandria database"}, "ground_state": {"method": "r²SCAN", "program": "dft", "energy_above_hull_meV_per_atom": 18, "magnetic_order": "none"}, "notes_on_the_results": {"notes": ["The free electrons' plasma energy is 4.75 eV (6.3 along a, 3.7 along b and 3.7 along c). The plasmon is given for light polarised along a, where the crystal conducts best. With the transitions between bands, the lowest plasmon lies at 8.44 eV, where that polarisation's ε₁ rises through zero and ε₂, with the free electrons' part, is 2.0.", "Up to 8 eV, the mean ε₂ of the transitions between bands has a local peak of 12 at 2.9 eV. For light polarised along a, the ε₂ of the transitions between bands is already over 1 at 0.3 eV, the lowest energy that is looked at, so no onset is given. A clear window, in which it stays under 1 just above the plasmon, is looked for only where the plasmon lies under 5 eV.", "At 633 nm, by axis, ε is −7.9 + 7.1i along a, −3.7 + 13i along b and −2.8 + 12i along c. Depending on the polarisation, it reflects 67% along a, 53% along b and 50% along c, a contrast of 16 points by the unrounded values.", "The absorption of a small sphere of it in water has no strong, clear peak between 0.5 and 5 eV, but rises to 81 μm² per μm³ by 5 eV. The sphere's plasmon needs ε₁ near −3.5 and a small ε₂."]}, "run_times": {"this_property": ["r²SCAN single point with independent-particle optics (12 atoms, 336 k-points, 168-point k-mesh for the optics, 180 bands, k·p interpolation between the k-points): 3.8 min on 4 vCPUs (Intel Xeon)."]}}